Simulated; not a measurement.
{"formula": "BaRuSn4", "space_group": "I4/mcm", "property": "Mössbauer parameters", "of": {"nucleus": "99Ru"}, "method": {"name": "r²SCAN", "program": "dft", "known_error": "In our tests its isomer shifts missed 11 measured ones by 0.06 mm/s on average, of a range of 1.9."}, "notes": ["The parameters are for atoms at rest. Velocities are for the γ ray of 89.4 keV. The coupling is eQVzz, for the excited level's tabulated quadrupole moment Q of +231 mb (Stone, IAEA, INDC(NDS)-0833, 2021).", "The isomer shift is against Ru metal, from the density at the nucleus by a straight line that is fitted to the measured shifts of 11 sites. Four of those are complex ions, which we calculated in salts of our own choice. We haven't compared this nucleus's calculated couplings with measured ones.", "Spin–orbit coupling is left out, which can move the gradients at and beside Sn. In our tests it moved some heavy elements' by next to nothing, and Bi's in Bi₂Se₃ by over half."], "caution": "Some of these results are doubtful; see the notes after them.", "structure": {"cell": {"a": 6.78, "c": 14.955}, "sites": [["Ba", "4c", 0, 0, 0], ["Ru", "4a", 0, 0, 0.25], ["Sn", "16l", 0.1591, 0.6591, 0.1709]], "relaxed_in": "r²SCAN", "starting_structure": "a guess, made by putting other elements into another crystal's structure, and relaxing or resizing it with learned potentials"}, "values": {"sites": {"Ru": {"isomer_shift_mm_per_s": -0.63, "quadrupole_coupling_mm_per_s": 0.07, "Vzz_1e21_V_per_m2": 0.96, "asymmetry": 0, "Vzz_axis": "along c"}}}, "ground_state": {"method": "r²SCAN", "program": "dft", "energy_above_hull_meV_per_atom": 101, "magnetic_order": "none"}, "notes_on_the_results": {"notes": ["At Ru, a coarser mesh of k-points changes the quadrupole coupling by 0.01 mm/s.", "By Löwdin's projections, Ru's d orbitals hold 7.62 electrons, and dxy + dx²−y² − (dxz + dyz)/2 − dz² is −0.29, with z along the axis of Vzz. These counts move charge from anions to cations, so they compare only between sites with like neighbours, and to about 0.03 electron. A positive imbalance makes Vzz more positive, but uneven p orbitals, which aren't counted, often outweigh it."]}, "run_times": {"this_property": ["r²SCAN single point with electric field gradients (12 atoms, 600 k-points): 18 s on 16 vCPUs (Intel Xeon).", "r²SCAN single point with electric field gradients (12 atoms, 256 k-points): 35 s on 4 vCPUs (Intel Xeon).", "r²SCAN single point (12 atoms, 256 k-points): 77 s on 4 vCPUs (Intel Xeon).", "Together these used 12 vCPU-minutes."]}}